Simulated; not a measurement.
{"formula": "Ni3Cu3Zn2B", "space_group": "P-62m", "property": "optical response and colour of a metal", "method": {"name": "r²SCAN", "program": "dft", "known_error": "In our tests on 21 metals, its reflectance near 633 nm missed the measured one by 4 percentage points in the median, but by 19 to 28 in copper, TiN and AuAl₂, and in an earlier test by 38 in VN."}, "notes": ["The spectrum is that of independent particles, without local fields or spin–orbit coupling. The free electrons' damping isn't calculated, but taken as 0.1 eV. The transitions between bands are smeared by 0.1 eV, and their lifetimes, which would smooth peaks and dips, are left out.", "A reflectance is a flat surface's at normal incidence, and the colour is that of its mirror reflection in daylight. They and ε are means over polarisations. The film is free-standing and has that mean ε, and the sunlight is AM1.5G. The sphere is far smaller than the wavelength, and a value for a range is a mean over photon energy.", "r²SCAN puts the filled d bands of Cu too high, so any transitions from them begin too low, in a true metal by some tenths of an eV.", "The lowest plasmon is taken as the first energy at which ε₁ rises through zero with an ε₂ under 2, or under 5 if that zero is sharp. The strongest peak of energy loss can lie far higher. Over 8 eV ε₁ often grazes zero, so the plasmon can be many eV wide, and another zero could have counted. Its energy hasn't been tested against measurement."], "structure": {"cell": {"a": 6.463, "c": 2.698}, "sites": [["Ni", "3f", 0.2354, 0, 0], ["Cu", "3g", 0.6227, 0, 0.5], ["Zn", "2c", "1/3", "2/3", 0], ["B", "1b", 0, 0, 0.5]], "relaxed_in": "r²SCAN", "starting_structure": "a calculated one from the Alexandria database"}, "values": {"unscreened_plasma_energy_of_free_electrons_eV": 5.27, "least_unscreened_plasma_energy_over_polarisations_eV": 4.93, "polarisation_of_plasmon_and_onset": "along c", "lowest_plasmon_eV": 13.83, "interband_onset_eV": null, "reflectance_percent": {"450 nm": 55, "550 nm": 63, "633 nm": 57, "650 nm": 56}, "permittivity_at_633_nm": {"ε1": 1.4, "ε2": 26}, "interband_ε2": {"0.5 eV": 56, "0.75 eV": 18, "1 eV": 15, "1.25 eV": 15, "1.5 eV": 18, "2 eV": 26, "3 eV": 11, "5 eV": 7.0}, "colour_CIELAB": {"L*": 82, "a*": -5, "b*": 5, "C*": 7}, "sunlight_absorbed_by_an_opaque_piece_percent": 39, "daylight_through_a_10_nm_film_percent": 19, "width_of_hyperbolic_range_eV": 0.0, "absorption_of_a_small_sphere_in_water_um2_per_um3": {"400 to 700 nm": 16, "700 to 1350 nm": 6.8}, "mean_interband_ε2_from_800_to_2500_nm": 20}, "ground_state": {"method": "r²SCAN", "program": "dft", "energy_above_hull_meV_per_atom": 50, "magnetic_order": "none"}, "notes_on_the_results": {"notes": ["The free electrons' plasma energy is 5.27 eV (4.9 across c and 5.9 along c). The plasmon is given for light polarised along c, where the crystal conducts best. That polarisation's ε₁ first rises through zero at 1.81 eV, but with an ε₂ of 20 that is too damped to count as a plasmon. The lowest zero that is sharp, or has little loss, is the plasmon at 13.83 eV.", "Up to 8 eV, the mean ε₂ of the transitions between bands has a local peak of 26 at 2.0 eV. For light polarised along c, the ε₂ of the transitions between bands is already over 1 at 0.3 eV, the lowest energy that is looked at, so no onset is given. A clear window, in which it stays under 1 just above the plasmon, is looked for only where the plasmon lies under 5 eV.", "At 633 nm, by axis, ε is 2.4 + 28i across c and −0.76 + 22i along c.", "Between 0.5 and 5 eV, a small sphere of it in water absorbs with its most prominent peak at 1.35 eV, where its cross-section for each volume is 9.0 μm² per μm³ and ε is −2.8 + 14i for the polarisation that absorbs most. By 5 eV that cross-section has risen further, to 65. The sphere's plasmon needs ε₁ near −3.5 and a small ε₂.", "From 5.52 eV to 5.94 eV, ε₁ is negative for one polarisation and positive for another, and that is the widest of several such stretches. But to count as hyperbolic it has to be larger in size than ε₂ in both, and no such range is 0.05 eV wide. Within that stretch it comes nearest at 5.84 eV, where ε is −1.9 + 5.7i across c and 0.24 + 6.7i along c."]}, "run_times": {"this_property": ["r²SCAN single point with independent-particle optics (9 atoms, 784 k-points, 119 bands, k·p interpolation between the k-points): 2.1 min on 4 vCPUs (AMD EPYC)."]}}